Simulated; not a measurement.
{"formula": "Rh2ZnB", "space_group": "R3m", "property": "Bader charges", "method": {"name": "r²SCAN, with Bader's analysis of the density", "program": "our DFT code", "known_error": "In our tests on over 100 crystals, our DFT code's and VASP's mean charges of an element differed by 0.01 e in the median, and by about 0.3 e at most, in perchlorates, where our DFT code's match a calculation with all the electrons."}, "notes": ["A Bader charge is not an oxidation state: in a salt it's usually smaller, and in an alloy it also counts how the atoms share the space.", "Our own script averages the atoms' charges, and gives any maximum of the density on a bond between two like atoms of a non-metal or metalloid to those atoms.", "Electrons between the atoms, as in an electride, count as an atom's unless the density has a maximum there."], "caution": "The crystal's structure or ground state is in some doubt; see the notes after the results.", "values": {"mean_charges_e": {"Rh": -0.28, "Zn": 0.36, "B": 0.2}, "mean_basin_volumes_Å3": {"Rh": 15.3, "Zn": 12.7, "B": 6.1}}, "structure": {"cell": {"a": 2.953, "c": 19.593}, "sites": [["Rh", "3a", 0, 0, 0], ["Rh", "3a", 0, 0, 0.2071], ["Zn", "3a", 0, 0, 0.4374], ["B", "3a", 0, 0, 0.6034]], "relaxed_in": "r²SCAN", "starting_structure": "a calculated one from the Alexandria database"}, "ground_state": {"method": "r²SCAN", "program": "our DFT code", "energy_above_hull_meV_per_atom": 109, "magnetic_order": "none"}, "notes_on_the_results": {"notes": ["The remaining notes are on the crystal's structure and ground state.", "The crystal lies 109 meV per atom above another structure of this formula, one from OQMD in space group Cmcm."]}, "run_times": {"this_property": ["Our DFT code, r²SCAN single point with Bader charges (4 atoms, 5,324 k-points): 42 s on 4 vCPUs (Intel Xeon)."]}}